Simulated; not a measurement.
{"formula": "Mg3RuPd2Sn3", "space_group": "P-62m", "property": "Mössbauer parameters", "of": {"nucleus": "99Ru"}, "method": {"name": "r²SCAN", "program": "dft", "known_error": "In our tests its isomer shifts missed 11 measured ones by 0.06 mm/s on average, of a range of 1.9."}, "notes": ["The parameters are for atoms at rest. Velocities are for the γ ray of 89.4 keV. The coupling is eQVzz, for the excited level's tabulated quadrupole moment Q of +231 mb (Stone, IAEA, INDC(NDS)-0833, 2021).", "The isomer shift is against Ru metal, from the density at the nucleus by a straight line that is fitted to the measured shifts of 11 sites. Four of those are complex ions, which we calculated in salts of our own choice. We haven't compared this nucleus's calculated couplings with measured ones.", "Spin–orbit coupling is left out, which can move the gradients at and beside Sn. In our tests it moved some heavy elements' by next to nothing, and Bi's in Bi₂Se₃ by over half."], "values": {"sites": {"Ru": {"isomer_shift_mm_per_s": -0.57, "quadrupole_coupling_mm_per_s": 0.83, "Vzz_1e21_V_per_m2": 10.7, "asymmetry": 0, "Vzz_axis": "along c"}}}, "structure": {"cell": {"a": 7.566, "c": 3.369}, "sites": [["Mg", "3f", 0.3845, 0, 0], ["Ru", "1a", 0, 0, 0], ["Pd", "2d", "1/3", "2/3", 0.5], ["Sn", "3g", 0.7203, 0, 0.5]], "relaxed_in": "r²SCAN", "starting_structure": "a calculated one from the Alexandria database"}, "ground_state": {"method": "r²SCAN", "program": "dft", "energy_above_hull_meV_per_atom": 8, "magnetic_order": "none"}, "notes_on_the_results": {"notes": ["By Löwdin's projections, Ru's d orbitals hold 7.76 electrons, and dxy + dx²−y² − (dxz + dyz)/2 − dz² is +0.28, with z along the axis of Vzz. These counts move charge from anions to cations, so they compare only between sites with like neighbours, and to about 0.03 electron. A positive imbalance makes Vzz more positive, but uneven p orbitals, which aren't counted, often outweigh it."]}, "run_times": {"this_property": ["r²SCAN single point with electric field gradients (9 atoms, 2,904 k-points): 19 s on 16 vCPUs (AMD EPYC).", "r²SCAN single point with electric field gradients (9 atoms, 1,539 k-points): 42 s on 4 vCPUs (AMD EPYC).", "r²SCAN single point (9 atoms, 720 k-points): 38 s on 4 vCPUs (AMD EPYC).", "Together these used 10 vCPU-minutes."]}}